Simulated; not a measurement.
{"property": "migration barrier of a dopant or an impurity", "host": "GeO2", "host_structure": "α-quartz", "guest": "Fe", "defect": "interstitial Fe", "charge": 3, "unpaired_electrons": 5, "choice_of_charge": "A rough first look in r²SCAN tried the charges +3, +2, +1 and 0. This one was taken as the lowest of those over part of the gap. It needn't be the stable one at a given Fermi level.", "definition": "The highest point of the lowest path that was found on which the guest can travel without end in at least one direction, counted from the defect's lowest form (a form is a relaxed local minimum), at a fixed charge and spin. As for diffusion in equilibrium, the path needn't pass through that form, though a guest that starts there has to get out of it first. The guest may take a host atom's site while that atom stays beside it (within 3.3 Å for the lowest form, unless the path has a lower one, and about 4.7 Å on the way, or 0.3 Å more in the larger cell). It leaves out the energy to form the defect, and any trapping at others.", "method": "Plane-wave PAW DFT in our DFT code, on the host's r²SCAN lattice, with the supercell fixed and all atoms free. Forms were relaxed from many starts and joined by climbing-image elastic bands, in r²SCAN at 420 eV, in 72 sites with one mean-value k-point. The search then went on from its low forms and hops in 243 sites with the Γ point. In all it took 163 relaxations and 129 bands in r²SCAN. r²SCAN's barrier is from single points on the deciding structures, at 520 eV with one mean-value k-point. HSE06's adds to each of those the change from r²SCAN to HSE06 in the 72-site cell, where both relaxed the forms and the bands. HSE06 had no search of its own. The number of unpaired electrons was held, and a path on which it changes could be lower. A charged cell has a uniform background, and no correction, which would nearly cancel in a barrier. There is no zero-point, thermal, spin–orbit or added dispersion term.", "known_errors": "Against measured barriers of interstitials, r²SCAN missed 13 in covalent semiconductors, mostly silicon, by 0.11 eV on average (at worst 0.75 too low); 5 of H, Li and He in TiO₂, SnO₂ and In₂O₃ by 0.42 eV on average (at worst 1.15 too low); and 10 loosely measured ones, most in nitrides, by 0.43 eV on average (at worst 1.15 too low). HSE06 did about as well. None was of a halogen or in HfO₂, ZrO₂ or Al₂O₃, and a measured barrier can include trapping or be along a harder direction. The search can miss a lower form or path. A second one, with other random starts and twice the effort, moved 3 of 97 barriers by over 0.1 eV. VASP, on the same structures, came within 0.02 eV of 18 r²SCAN barriers of closed-shell defects in hosts with a gap, on average, and 0.11 at worst.", "migration_barrier_eV": {"r2SCAN": 0.35, "HSE06": 0.37}, "r2SCAN_barrier_is_for_travel": "along [0 0 1]", "directions": {"about": "These are r²SCAN's as relaxed, and those by extent count from form A. Directions and planes are in the conventional cell, and stand for their equivalents, which together may span more dimensions than one path does. All but the lowest had a lighter search, and so are upper bounds.", "r2SCAN_barriers_by_extent_of_travel_eV": {"along [0 0 1]": 0.35, "in all three dimensions": 1.24}}, "path": {"about": "Structures and energies here are r²SCAN's as relaxed, before the final single points, and energies count from form A. A letter stands for all of a form's copies by symmetry, and a hop may be taken either way. Up to five of the lowest forms are listed, with those on the path. Other atoms than those named may lie well off their sites.", "forms": {"A": {"r2SCAN_energy_eV": 0.0, "is": "Fe between the sites. Nearest to the guest are 6 O at 2.00 to 2.18 Å."}, "B": {"r2SCAN_energy_eV": 0.19, "is": "Fe between the sites. Nearest to the guest are 1 O at 1.76 Å and 3 O at 2.07 to 2.17 Å."}, "C": {"r2SCAN_energy_eV": 0.23, "is": "Fe between the sites. Nearest to the guest are 1 O at 1.75 Å and 3 O at 2.10 to 2.15 Å."}, "D": {"r2SCAN_energy_eV": 0.29, "is": "Fe between the sites. Nearest to the guest are 4 O at 1.91 to 2.03 Å and 1 O at 2.39 Å."}, "E": {"r2SCAN_energy_eV": 0.29, "is": "Fe between the sites. Nearest to the guest are 4 O at 1.91 to 1.94 Å."}}, "hops": [{"hop": 1, "between": ["D", "D"], "largest_moves": "Fe by 1.9 Å", "r2SCAN_energies_along_it_eV": [0.29, 0.34, 0.35, 0.29, 0.29, 0.29, 0.29], "is_the_highest": true}], "a_sequence_of_hops_that_repeats": [1], "at_the_highest_saddle": "Nearest to the guest are 6 O at 1.95 to 2.41 Å.", "r2SCAN_top_of_the_lowest_path_found_that_passes_through_A_as_relaxed_eV": 0.57}, "r2SCAN_as_relaxed_by_sites_in_the_supercell_eV": {"72": 0.38, "243": 0.35, "72, for the larger cell's form and saddle": 0.39}, "structures": {"about": "The cells are the host's r²SCAN ones. The atoms are those within 4.5 Å of the guest, in Å from it, as r²SCAN relaxed them. The saddle needn't lie beside the lowest form.", "space_group": "P3_121 (152)", "conventional_cell_ang": [[4.986, 0.0, 0.0], [-2.493, 4.318, 0.0], [0.0, 0.0, 5.677]], "supercell_ang": [[-7.48, 12.955, 0.0], [-7.48, -12.955, 0.0], [0.0, 8.637, 17.032]], "lowest_form": ["Fe 0.00 0.00 0.00", "O -1.00 -1.69 -0.36", "O 1.96 0.02 0.36", "O -1.29 1.00 -1.26", "O -0.22 1.61 1.26", "O 1.02 0.40 -1.89", "O -0.85 -0.68 1.89", "Ge -2.23 -1.40 0.97", "Ge 2.33 1.23 -0.97", "Ge -0.46 0.69 -2.87", "Ge -0.36 0.74 2.87", "O -3.23 -0.11 0.41", "O 1.71 2.74 -0.41", "Ge -3.07 1.04 -0.91", "Ge 0.64 3.18 0.91", "Ge -0.38 -3.31 -0.98", "Ge 3.06 -1.33 0.99", "O 1.23 -2.91 -1.47", "O 1.91 -2.53 1.48", "O -0.99 -0.86 -3.39", "O 1.24 0.43 3.39", "O -0.55 -4.27 0.44", "O 3.98 -1.66 -0.44", "O -0.53 4.30 0.35", "O -3.46 2.61 -0.35", "O -3.12 -2.70 1.57", "O 3.90 1.35 -1.57", "O -3.72 0.48 -2.40", "O 1.44 3.46 2.40"], "highest_saddle": ["Fe 0.00 0.00 0.00", "O -1.85 -0.51 -0.36", "O 1.34 1.34 0.52", "O 0.23 -1.57 -1.31", "O 1.19 -1.01 1.43", "O 0.18 1.44 -1.69", "O -1.40 0.55 1.89", "Ge -1.45 -2.18 -0.99", "Ge 2.56 0.14 1.15", "Ge 1.34 2.55 -0.85", "Ge -2.90 0.10 1.03", "O 3.32 -0.29 -0.34", "O -1.46 -3.06 0.48", "Ge -1.29 1.92 -2.69", "Ge -1.06 2.06 2.85", "O -2.13 2.67 -1.36", "O -1.29 3.15 1.51", "Ge 1.25 -2.24 -2.73", "O -1.90 0.39 -3.22", "Ge 1.26 -2.21 2.86", "O 0.58 1.83 3.37", "O 0.70 4.05 -0.32", "O -3.89 1.38 0.47", "O -2.18 -2.67 -2.43", "O 2.90 2.73 -1.49", "O 3.37 0.53 2.58", "O -3.84 -1.19 1.63", "O 2.85 -2.48 -2.14", "O 1.08 -1.14 -4.05", "Ge 3.88 -1.88 -0.86", "O 0.67 -3.73 2.29", "Ge -0.35 -4.33 1.01", "O 0.41 -1.52 4.19"]}, "warnings_in_any_run_including_those_set_aside": {"cutoff_below_recommended": "The cutoff of 420 eV is below the recommended 500 eV.", "changed_orbitals": "An atom's p, d or f electrons moved to other orbitals or atoms between two SCF runs.", "neb_electronic_states": "The barrier may be based on energies from two different electronic states.", "barrier_in_doubt": "The path is highest at an end point, so it has no barrier, to the accuracy of force_tolerance.", "neb_end_point": "The first end point is at least 0.473 eV higher than another geometry on the same side of the energy maximum, so the barrier from this end point is underestimated."}, "run_times": ["a first look at one charge, with several r²SCAN relaxations side by side, in our DFT code (73 atoms): 533 s on 16 vCPUs (AMD EPYC).", "a stretch of the search, which is many r²SCAN relaxations and elastic bands, in our DFT code, 5 runs (73 to 244 atoms): 1,216 to 6,665 s each on 16 vCPUs (AMD EPYC).", "r²SCAN single point, in our DFT code, 2 runs (73 atoms): 26 s each on 16 vCPUs (AMD EPYC).", "r²SCAN single point, at the higher cutoff and on the finer mesh, in our DFT code, 3 runs (244 atoms): 156 to 163 s each on 16 vCPUs (AMD EPYC).", "relaxations in r²SCAN and then in HSE06, in our DFT code, 2 runs (73 atoms): 169 to 193 s each on 16 vCPUs (AMD EPYC).", "elastic bands in r²SCAN and then in HSE06, with their ends' relaxations, in our DFT code (73 atoms): 724 s on 16 vCPUs (AMD EPYC).", "HSE06 single point, in our DFT code (73 atoms): 84 s on 16 vCPUs (AMD EPYC)."]}